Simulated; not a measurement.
{"formula": "ScZr2Ni", "space_group": "Cmcm", "property": "plasma frequency and Fermi velocity", "method": {"name": "r²SCAN", "program": "The DFT code and BoltzTraP2 26.3.1", "known_error": "In our tests on 28 metals, its plasma frequencies missed the measured ones by 13% in the median and were mostly too high, most of all in the magnets Fe and FeSn, at 1.7 and 2.6 times the measured."}, "notes": ["BoltzTraP2 interpolated the bands from 599 irreducible k-points. The sums over the Fermi surface are at 300 K, without spin–orbit coupling. The plasma frequency is Drude's, unscreened. All electrons are taken to have one mean free path λ, which isn't calculated. Correlations that make electrons heavier are left out."], "values": {"plasma_frequency_eV": 2.82, "rms_fermi_velocity_1e5_m_per_s": 2.56, "resistivity_times_mean_free_path_1e-16_ohm_m2": 16.5, "lowest_plasma_frequency_eV": 2.52, "highest_plasma_frequency_eV": 3.14, "resistivity_times_mean_free_path_along_best_axis_1e-16_ohm_m2": 13.2, "resistivity_times_mean_free_path_along_worst_axis_1e-16_ohm_m2": 20.5}, "structure": {"cell": {"a": 3.239, "b": 10.584, "c": 9.285}, "sites": [["Sc", "4c", 0, 0.0788, 0.25], ["Zr", "8f", 0, 0.3657, 0.0525], ["Ni", "4c", 0, 0.7773, 0.25]], "relaxed_in": "r²SCAN", "starting_structure": "a calculated one from the Alexandria database"}, "ground_state": {"method": "r²SCAN", "program": "dft", "energy_above_hull_meV_per_atom": 52, "magnetic_order": "none"}, "notes_on_the_results": {"notes": ["The plasma frequency is 3.14 eV along b, 2.76 along a and 2.52 along c, with a root mean square of 2.82. On their own k-mesh, these sums have 0.93 states per eV and atom at the Fermi level.", "The resistivity times λ is 13.2 × 10⁻¹⁶ Ω m² along b, 17.4 along a and 20.5 along c, with a harmonic mean of 16.5."]}, "run_times": {"this_property": ["r²SCAN single point with band energies (8 atoms, 288 k-points, bands at 96 k-points): 25 s on 4 vCPUs (AMD EPYC).", "r²SCAN single point with band energies, 4 runs (8 atoms, 288 k-points): from 11 s (bands at 320 k-points) to 22 s (bands at 599 k-points) on 16 vCPUs (AMD EPYC), summing to 62 s.", "BoltzTraP2, band interpolation and Boltzmann transport, 3 runs (8 atoms, 9 bands): from 4 s (96 irreducible k-points) to 6 s (599 irreducible k-points) on 4 vCPUs (Intel Xeon), summing to 14 s.", "Together these used 19 vCPU-minutes."]}}